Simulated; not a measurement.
{"formula": "LaAlO3", "space_group": "Pm-3m", "property": "infrared spectrum", "method": {"name": "r²SCAN, from the harmonic vibrations at Γ and the Born charges", "program": "dft", "known_error": "In our tests of r²SCAN on 200 measured infrared and Raman lines of 41 crystals, half of the frequencies were within 1.6% and nine in ten within 7%, soft ones worst, but no intensity was compared with a measurement."}, "notes": ["By symmetry, the optical modes are 3T1u, seen in infrared spectra alone; and T2u, seen in neither.", "The lines are at their harmonic, transverse frequencies. Stability away from Γ wasn't calculated. Intensities are areas, averaged over directions and for a mole of the formula as it's written. A relative one has the largest as 100, and is null where symmetry forbids the line. Only the main shares of the kinetic energy are given. A line with no motion named may still stretch bonds.", "The remaining notes are on the crystal's structure and ground state.", "A measured crystal that otherwise matches it is reported with a distortion to a lower symmetry, which the calculated one lacks.", "The gap in r²SCAN is typically 20 to 30% too narrow, by our tests."], "values": {"infrared_active_lines": 3, "strongest_line_cm-1": 427, "its_intensity_km_per_mol": 2350, "total_intensity_km_per_mol": 4671, "highest_polar_longitudinal_frequency_cm-1": 741, "lines": [{"frequency_cm-1": 157, "symmetry": "T1u", "relative_intensity": 78, "raman_active": false, "kinetic_energy": "O 53%, La 34%"}, {"frequency_cm-1": 297, "symmetry": "T2u", "relative_intensity": null, "raman_active": false, "kinetic_energy": "O 100%"}, {"frequency_cm-1": 427, "symmetry": "T1u", "relative_intensity": 100, "raman_active": false, "kinetic_energy": "Al 66%, O 33%"}, {"frequency_cm-1": 664, "symmetry": "T1u", "relative_intensity": 20, "raman_active": false, "kinetic_energy": "O 92%", "motion": "stretches Al–O"}]}, "structure": {"cell": {"a": 3.787}, "sites": [["La", "1a", 0, 0, 0], ["Al", "1b", 0.5, 0.5, 0.5], ["O", "3c", 0, 0.5, 0.5]], "relaxed_in": "r²SCAN", "starting_structure": "a calculated one from the Materials Project"}, "ground_state": {"method": "r²SCAN", "program": "dft", "energy_above_hull_meV_per_atom": 0, "magnetic_order": "none"}, "notes_on_the_results": {"notes": ["The Born charges, as means over directions and each element's atoms, are 4.46 for La, 2.93 for Al and −2.46 for O. A flat surface's strongest phonon polariton, at which the permittivity is −1, lies at 716 cm⁻¹."]}, "run_times": {"this_property": ["r²SCAN DFPT Γ-point phonons, permittivity and Born charges with their ground state (5 atoms, 256 k-points): 46 s on 4 vCPUs (Intel Xeon)."]}}